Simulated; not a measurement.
{"material": "amorphous Si₇₈La₂₂ oxide", "nominal_atomic_percent": {"La": 7.61, "O": 65.4, "Si": 26.99}, "how_its_cells_were_made": "The learned potential PET-MAD-S 1.6 cooled 6 melts of about 103 atoms (starting temperature 3800 to 4300 K) at 84 to 94 K/ps, with its pressure corrected to DFT's, to 45% of their starting temperature, and then to 300 K in a few ps. VASP, in r²SCAN+rVV10 without spin, then relaxed each glass's atoms and volume at 0 K. Springs kept the hot anions from pairing. So fast a quench leaves more disorder than a real glass has, and the composition may really crystallise or unmix.", "cell": "Number 5 of 6. One cell's values scatter about the glass's.", "atoms_in_the_cell": {"La": 8, "O": 68, "Si": 28}, "structure": {"method": "A learned potential's quench, last relaxed in r²SCAN+rVV10 by our DFT code.", "cubic_cell_side_angstrom": 11.487, "positions_angstrom": {"La": [[4.92, 6.87, 3.83], [11.08, 10.54, 11.2], [1.12, 7.45, 1.8], [0.62, 10.62, 6.67], [0.68, 6.39, 6.08], [6.97, 1.29, 8.07], [9.86, 3.26, 6.5], [4.87, 10.65, 4.84]], "O": [[0.59, 4.79, 9.71], [0.99, 3.99, 6.58], [5.96, 10.77, 6.94], [10.18, 6.64, 9.91], [11.41, 2.7, 1.48], [6.4, 8.9, 4.28], [6.09, 0.92, 4.25], [1.76, 1.57, 6.1], [2.91, 10.35, 6.46], [5.29, 10.75, 9.36], [5.19, 3.46, 0.71], [10.16, 4.47, 2.84], [3.42, 8.27, 2.02], [1.9, 8.01, 7.14], [2.68, 2.81, 4.09], [0.13, 1.59, 10.69], [8.08, 10.0, 2.29], [8.14, 4.93, 0.67], [8.87, 10.41, 5.06], [5.5, 10.03, 2.32], [8.71, 6.58, 2.68], [10.47, 5.29, 7.7], [1.56, 2.12, 8.59], [6.63, 7.75, 1.95], [8.34, 1.29, 6.33], [0.23, 11.3, 8.91], [11.24, 6.65, 3.75], [3.86, 8.3, 5.3], [7.71, 6.16, 7.28], [10.83, 8.2, 0.41], [4.2, 4.45, 2.88], [0.11, 2.83, 4.17], [9.35, 11.48, 0.54], [8.25, 7.33, 0.19], [1.41, 4.52, 2.62], [9.57, 4.11, 10.04], [7.05, 8.95, 8.58], [7.17, 0.96, 1.75], [3.19, 4.9, 9.6], [5.33, 5.05, 7.94], [10.71, 0.75, 5.54], [1.79, 0.97, 1.09], [6.63, 3.14, 2.99], [9.42, 9.47, 7.47], [0.9, 10.08, 1.76], [1.85, 6.07, 0.17], [10.44, 2.11, 8.3], [7.59, 3.58, 7.62], [4.46, 8.69, 7.86], [6.63, 5.97, 4.91], [8.3, 11.28, 9.03], [7.22, 5.22, 9.7], [3.47, 3.34, 7.41], [6.87, 10.53, 0.0], [9.25, 5.49, 5.09], [7.31, 2.81, 10.7], [8.51, 7.87, 5.52], [8.67, 1.39, 3.82], [2.01, 3.39, 11.4], [6.23, 5.54, 1.98], [11.01, 8.82, 5.63], [3.26, 10.86, 2.57], [5.26, 1.06, 11.16], [5.02, 2.98, 9.51], [9.33, 9.09, 10.04], [4.17, 10.14, 0.13], [2.66, 5.63, 4.58], [1.33, 0.51, 3.71]], "Si": [[7.93, 6.38, 5.7], [5.7, 2.59, 10.95], [8.48, 9.72, 8.78], [0.03, 3.65, 2.76], [5.42, 10.96, 10.95], [5.63, 4.06, 2.14], [9.6, 7.72, 10.94], [1.92, 4.86, 10.64], [1.4, 1.89, 4.55], [2.74, 4.37, 3.6], [9.15, 0.53, 5.15], [1.93, 2.85, 7.19], [6.96, 4.98, 8.11], [4.05, 9.7, 1.69], [7.91, 11.15, 1.12], [9.44, 9.12, 5.87], [7.62, 6.4, 1.44], [3.26, 8.77, 6.73], [10.56, 5.19, 9.3], [6.82, 9.12, 2.75], [1.74, 11.34, 2.28], [0.15, 1.44, 9.06], [5.68, 9.72, 8.14], [1.02, 2.23, 0.4], [8.1, 4.29, 10.7], [4.21, 4.11, 8.64], [9.83, 5.88, 3.57], [7.13, 1.59, 3.25]]}}, "density": {"method": "The volume that VASP's r²SCAN+rVV10 gave after the learned potential's quench.", "known_error": "It was 4% from the measured density (root mean square) in 45 oxide glasses and dense films.", "g_per_cm3": 3.27}, "thermal_conductivity": {"method": "Calculated by the harmonic theory of Allen and Feldman, in r²SCAN+rVV10 without spin, by our plane-wave PAW DFT code. That relaxed the cell's atoms again at its volume, to 0.003 eV/Å, and found its force constants by perturbation theory, at 500 eV and Γ. They were interpolated to 4×4×4 wavevectors, with the long-ranged forces of the Born charges. A mode's diffusivity sums its couplings to the others by the heat flux, and we gave that sum's delta function a Gaussian's standard deviation of 1.3 meV, which is four spacings of the lower half of the modes. The modes have Bose–Einstein statistics, and the structure is frozen at every temperature. Anharmonicity, the long free paths of sound waves, any electrons' heat and a film's interfaces are left out.", "known_error": "It usually reads low, and it failed its check on films. For about 55 bulk oxide glasses at room temperature, it gave a median 0.8 of the measured value, and 0.65 to 1.1 for eight in ten. About a quarter of those were measured as diffusivities, which we multiplied by our own heat capacities. For 19 oxide and nitride films the median was 0.8 too, but that range was 0.5 to 1.6, and it predicted the changes between one laboratory's films no better than assuming none. In–Zn and In–Ga–Zn oxides read 0.45 to 0.75, and no oxide of Hf or Zr could be checked. Other temperatures are nearly unchecked, and the cold values can be much lower still, as Si₃N₄'s was at 100 K.", "at_300_k_w_per_m_k": 0.69, "along_x_y_and_z_at_300_k_w_per_m_k": [0.714, 0.668, 0.688], "by_temperature_w_per_m_k": {"100 K": 0.348, "150 K": 0.476, "200 K": 0.569, "250 K": 0.638, "300 K": 0.69, "400 K": 0.762, "500 K": 0.808, "600 K": 0.838}}, "dielectric_response": {"method": "Perturbation theory in r²SCAN+rVV10 by our DFT code, on a shifted 2×2×2 mesh, with the ions' part from the harmonic modes at Γ. One soft mode can dominate that part in a cell.", "known_error": "These weren't themselves checked against measurements. In 356 oxide cells both constants were a median 2% above those of a method in VASP, whose static constant erred by about 25% against measured oxides. That one was 1.6 to 1.8 times too high for five of nine films with much La or Zr, and only 0.4 to 0.6 of the four highest measured constants, those of Nb₂O₅, SrTa₂O₆, LaLuO₃ and a bismuth borate.", "electronic_dielectric_constant": 2.61, "static_dielectric_constant": 7.11, "mean_born_charges_e": {"La": 3.83, "O": -1.8, "Si": 3.27}}, "run_times": ["r²SCAN+rVV10 relaxation, perturbation theory with a field and Allen–Feldman sums in our DFT code (104 atoms): 512 s on 16 vCPUs (AMD EPYC)."]}